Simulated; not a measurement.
{"formula": "Pt5Al2Ge", "space_group": "Pbam", "property": "Bader charges", "method": {"name": "r²SCAN, with Bader's analysis of the density", "program": "our DFT code", "known_error": "In our tests on over 100 crystals, our DFT code's and VASP's mean charges of an element differed by 0.01 e in the median, and by about 0.3 e at most, in perchlorates, where our DFT code's match a calculation with all the electrons."}, "notes": ["Sites are numbered by element in the order of the structure's list, and are given only where an element's atoms differ by 0.05 e or more.", "A Bader charge is not an oxidation state: in a salt it's usually smaller, and in an alloy it also counts how the atoms share the space.", "Our own script averages the atoms' charges, and gives any maximum of the density on a bond between two like atoms of a non-metal or metalloid to those atoms.", "Electrons between the atoms, as in an electride, count as an atom's unless the density has a maximum there.", "The values leave out spin–orbit coupling."], "structure": {"cell": {"a": 5.587, "b": 10.779, "c": 3.945}, "sites": [["Pt", "2a", 0, 0, 0], ["Pt", "4g", 0.0715, 0.2723, 0], ["Pt", "4h", 0.2099, 0.6032, 0.5], ["Al", "4h", 0.1608, 0.8524, 0.5], ["Ge", "2c", 0, 0.5, 0]], "relaxed_in": "r²SCAN", "starting_structure": "a calculated one from the Alexandria database"}, "values": {"mean_charges_e": {"Pt": -1.02, "Al": 2.15, "Ge": 0.8}, "charges_of_unlike_sites_e": {"Pt1": -0.97, "Pt2": -1.09, "Pt3": -0.97}, "mean_basin_volumes_Å3": {"Pt": 19.4, "Al": 5.2, "Ge": 11.2}}, "ground_state": {"method": "r²SCAN", "program": "our DFT code", "energy_above_hull_meV_per_atom": 95, "magnetic_order": "none"}, "run_times": {"this_property": ["Our DFT code, r²SCAN single point with Bader charges (16 atoms, 378 k-points): 24 s on 16 vCPUs (Intel Xeon)."]}}